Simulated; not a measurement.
{"formula": "NaO3", "space_group": "Imm2", "property": "altermagnetism and spin splitting", "method": {"name": "r²SCAN", "program": "dft", "known_error": "Its classing of a given order agreed with a second analysis for all 137 antiferromagnets in our tests, so it is as sure as the calculated order and structure."}, "notes": ["The remaining notes are on the crystal's structure and ground state.", "r²SCAN can choose the wrong magnetic order, or give one to a crystal that really has none."], "caution": "The crystal's structure or ground state is in some doubt; see the notes after the results.", "structure": {"cell": {"a": 3.433, "b": 5.307, "c": 5.684}, "sites": [["Na", "2a", 0, 0, 0], ["O", "2a", 0, 0, 0.4871], ["O", "4d", 0, 0.21, 0.6186]], "relaxed_in": "r²SCAN", "starting_structure": "a measured one from the Crystallography Open Database"}, "values": {"is_altermagnet": false, "largest_spin_moment_within_a_sphere_μB": 0.3}, "ground_state": {"method": "r²SCAN", "program": "dft", "energy_above_hull_meV_per_atom": 31, "magnetic_order": "antiferromagnetic"}, "notes_on_the_results": {"notes": ["In the calculated order, spins are parallel out to 2.23 Å, and opposed in all of the O2–O2 pairs at 3.08 Å and in half of the O1–O2 pairs at 3.11 Å. An element's sites are numbered as they come in the structure. The real crystal's pattern can be another.", "It isn't an altermagnet, since a translation takes one spin's atoms to the other's, which makes the two spins' bands the same at every k-point. None of the orders that were searched is one.", "The remaining notes are on the crystal's structure and ground state.", "Where a spin is spread over several atoms, as here, the gap in r²SCAN was typically about half of HSE06's in our tests."]}}